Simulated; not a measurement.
{"formula": "LiSr2TcN4", "space_group": "P2_1/m", "property": "band gap under pressure", "method": {"name": "r²SCAN, from cells of slightly less and more volume with the shape and atoms relaxed, at 0 K", "program": "dft", "known_error": "In our tests of r²SCAN on nine mostly stiff crystals without moments, the gap's dE/d ln V was on average 1.0 eV from the measured one and its dE/dP 7 meV per GPa, though a soft crystal's error per GPa can be many times that."}, "notes": ["The remaining notes are on the crystal's structure and ground state.", "The gap in r²SCAN is typically 20 to 30% too narrow, by our tests."], "caution": "Some of these results are doubtful; see the notes after them.", "values": {"gap_slope_with_pressure_meV_per_GPa": -3.9, "gap_slope_with_log_volume_eV": 0.32, "least_direct_gap_slope_with_log_volume_eV": -0.07, "hydrostatic_bulk_modulus_GPa": 81.0}, "structure": {"cell": {"a": 6.14, "b": 5.811, "c": 6.879, "beta": 106.35}, "sites": [["Li", "2e", 0.193, 0.25, 0.3102], ["Sr", "2e", 0.721, 0.25, 0.4327], ["Sr", "2e", 0.76, 0.25, 0.9433], ["Tc", "2e", 0.2157, 0.25, 0.7977], ["N", "2e", 0.3791, 0.25, 0.0605], ["N", "2e", 0.3989, 0.25, 0.6288], ["N", "4f", 0.0293, 0.0055, 0.7477]], "relaxed_in": "r²SCAN", "starting_structure": "a guess, made by putting other elements into another crystal's structure, and relaxing or resizing it with learned potentials"}, "ground_state": {"method": "r²SCAN", "program": "dft", "energy_above_hull_meV_per_atom": 0, "band_gap_eV": 1.7, "magnetic_order": "none"}, "notes_on_the_results": {"notes": ["With 2% less and more volume (steps of 0.02 in ln V), and the shape and atoms relaxed, the pressure changes by +1.70 and −1.54 GPa, which is a bulk modulus of 81.0 GPa. Each 1% of volume changes a by 0.23%, b by 0.34% and c by 0.41%, and the angles too.", "The r²SCAN gap changes by −6 meV when squeezed and by +7 meV when stretched, so dE/d ln V is 0.32 eV and dE/dP is −3.9 meV per GPa.", "The least direct gap changes by +2 meV when squeezed and by −1 meV when stretched, so its dE/d ln V is −0.07 eV and its dE/dP is 0.9 meV per GPa.", "A slope of under 1 eV in the volume is within the method's error, so even its sign is unsure."]}, "run_times": {"this_property": ["r²SCAN relaxation in a fixed cell, 9 runs (16 atoms, 160 k-points): from 7 s (3 steps) to 80 s (7 steps) on 16 vCPUs, summing to 4.4 min.", "r²SCAN single point with band energies, 3 runs (16 atoms, 40 k-points): from 4 s (bands at 48 k-points) to 10 s (bands at 70 k-points) on 16 vCPUs, summing to 21 s.", "Together these used 75 vCPU-minutes."]}}